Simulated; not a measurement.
{"material": "P4/mmm CoPt(001) on Fd-3m Ti₂C(100)", "family": "joints between two conductors", "design": {"substrate": "Ti2C", "film": "CoPt", "fit": 1}, "method": "One abrupt interface between two stoichiometric slabs in vacuum, at 0 K, with the film strained to the substrate. Indices are on the axes of each space group's standard setting. Each crystal was relaxed beforehand in r²SCAN+rVV10 in VASP. The learned potential PET-MAD ranked its faces and endings, and with D3 chose the arrangement, and but for magnetic metals and some other magnets set the film's thinning and inner displacements and each slab's far face, which DFT holds as they are. r²SCAN+rVV10 in our DFT code (PAW, 480 eV, dipole correction) relaxed up to 6 Å on each side of the interface, and the same atoms of each slab alone, for up to three pairs of endings. The values are those of the pair with the highest work of separation less the cost of its two cuts, which is the potential's less what the bare slabs gain in DFT.", "check_against_measurements": {"summary": "The works were compared with published values for 30 pairs. The 6 pairs of solid elements, whose values rest on estimated surface energies, were 0.27 J/m² off (root mean square), but the 24 of a metal on a carbide, nitride or boride, mostly measured as liquid drops and then raised by 28% (the median by which the solid metals' calculated surface energies exceed their liquids' measured surface tensions), were 1.3 J/m² too high on average, and their differences hardly beat predicting none (1.15 against 1.26 J/m²). The work functions of 41 faces, nearly all of elements, were 0.31 eV off, and 0.11 eV too low on average. Works between other compounds, and the distance, are unchecked. About a fifth of the library was added after this comparison: most of its magnets, ordered alloys and semimetals, every crystal of over 24 atoms, and those with Pr, Nd or a noble gas.", "properties": {"work of separation": {"bar": "missed, with an error in a change of 1.18 J/m², against a bar of 0.45 and 1.44 for predicting no change", "least_change_taken_as_resolved": "1.45 J/m²"}, "contact potential": {"bar": "missed, with an error in a change of 0.41 eV, against a bar of 0.30 and 0.82 for predicting no change", "least_change_taken_as_resolved": "0.45 eV"}}}, "warnings": ["Nothing tests how far the two crystals would react in time, or whether this interface could be grown. Other faces, endings or oxygen contents can give very different values."], "substrate": {"formula": "Ti2C", "space_group": "Fd-3m", "lattice_lengths_A": [8.612, 8.612, 8.612], "face": "(100)", "cells_in_the_ending": 1, "outer_planes_before_relaxing": "Ti₄C₂, Ti₄C₂ at 2.2 Å", "on_the_relaxed_bare_face": "each element's outermost atom lies at a depth of 0.0 Å for C and 0.2 Å for Ti", "bare_work_function_eV": 3.85}, "film": {"formula": "CoPt", "space_group": "P4/mmm", "lattice_lengths_A": [2.672, 2.672, 3.711], "face": "(001)", "cells_in_the_ending": 1, "outer_planes_before_relaxing": "Pt, Co at 1.9 Å", "on_the_relaxed_bare_face": "each element's outermost atom lies at a depth of 0.0 Å for Pt and 1.7 Å for Co", "note": "The lattice lengths are the unstrained crystal's, and the bare levels the strained film's.", "bare_work_function_eV": 5.25}, "fit": "5 cells of CoPt(001) on 1 of Ti₂C(100), with [2-10] along [011], in 37.1 Å² and 76 atoms; the film is strained by +1.9% and +1.9% in the plane and −2.1% along its normal", "values": {"work_of_separation_J_per_m2": 4.04, "shortest_distance_across_A": 2.17, "contact_potential_eV": 1.39}, "standard_errors": {}, "definitions": {"work_of_separation_J_per_m2": "The energy to part the interface into two relaxed slabs, with the film still strained.", "shortest_distance_across_A": "The shortest distance between an atom of the substrate and one of the film.", "contact_potential_eV": "The film's work function less the substrate's, on the bare faces that join."}, "search": ["the learned potential PET-MAD, with D3's dispersion, relaxed 32 placings of 2 pairs of endings, and has a work of separation of 4.72 J/m² for this one", "Ti₂C ends, before relaxing and in one cell of its face, in Ti₄C₂, Ti₄C₂ at 2.2 Å", "CoPt ends, before relaxing and in one cell of its face, in Pt, Co at 1.9 Å", "the potential has no spin, and was given Ni in place of Co", "in the search, ferromagnetic CoPt kept its bulk's structure throughout"], "other_endings": ["in the same DFT with CoPt ending in Co, Pt at 1.9 Å, which ranks 0.40 J/m² behind: contact potential +0.57 eV and work of separation 3.75 J/m², with a bare work function of 4.43 eV for CoPt and Co–C nearest across (its joined cell's furthest atom, of Co, moved 0.23 Å)"], "bonding": "shortest distance across 2.17 Å (Pt–C, the film's atom first); contacts within 1.17 times their covalent radii and 0.7 Å of both atoms' shortest: Pt–C 5.4 per nm² at 2.17 Å, Pt–Ti 21.6 per nm² at 2.48–2.83 Å", "structure": {"cell_A": [[6.089, 0.0, 0.0], [0.0, 6.089, 0.0], [0.0, 0.0, 40.32]], "symbols": "Ti Ti C C Ti Ti Ti Ti C C Ti Ti Ti Ti C C Ti Ti Ti Ti C C Ti Ti Ti Ti C C Ti Ti Ti Ti C C Ti Ti Co Pt Co Pt Co Pt Co Pt Co Pt Co Pt Co Pt Co Pt Co Pt Co Pt Co Pt Co Pt Co Pt Co Pt Co Pt Co Pt Co Pt Co Pt Co Pt Co Pt", "substrate_atoms": 36, "positions_from_the_learned_potential_A": [[6.09, 1.42, 7.62], [0.0, 4.67, 7.61], [4.57, 6.09, 7.39], [1.51, 6.09, 7.39], [3.04, 4.66, 7.54], [3.04, 1.43, 7.54], [1.58, 6.09, 9.6], [4.51, 0.0, 9.6], [3.04, 1.51, 9.6], [3.04, 4.58, 9.6], [4.49, 3.05, 9.61], [1.6, 3.04, 9.61], [3.04, 4.5, 11.69], [3.04, 1.6, 11.68], [1.52, 3.04, 11.71], [4.57, 3.04, 11.71], [6.09, 1.59, 11.76], [0.0, 4.5, 11.75], [4.64, 3.05, 13.81], [1.45, 3.04, 13.81], [0.0, 4.57, 13.84], [0.0, 1.52, 13.84], [1.45, 6.09, 13.87], [4.64, 0.0, 13.87], [0.0, 1.44, 15.92], [0.01, 4.65, 15.92], [4.57, 0.01, 15.98], [1.52, 6.08, 15.97], [3.07, 4.66, 15.99], [3.03, 1.43, 15.99], [1.6, 6.01, 18.11], [4.5, 0.08, 18.11], [3.02, 1.54, 18.09], [3.08, 4.55, 18.08], [4.5, 3.09, 18.0], [1.6, 3.0, 18.0], [5.48, 4.25, 32.93], [4.87, 2.43, 31.12], [5.48, 4.25, 29.3], [4.87, 2.43, 27.49], [5.48, 4.25, 25.67], [4.87, 2.43, 23.85], [5.48, 4.25, 22.04], [4.87, 2.43, 20.22], [0.61, 1.82, 32.93], [0.0, 6.08, 31.12], [0.61, 1.82, 29.3], [0.0, 6.08, 27.49], [0.61, 1.82, 25.67], [0.0, 6.08, 23.85], [0.61, 1.82, 22.04], [0.0, 6.08, 20.22], [3.05, 3.04, 32.93], [2.44, 1.21, 31.12], [3.05, 3.04, 29.3], [2.44, 1.21, 27.49], [3.05, 3.04, 25.67], [2.44, 1.21, 23.85], [3.05, 3.04, 22.04], [2.44, 1.21, 20.22], [4.27, 0.6, 32.93], [3.66, 4.86, 31.12], [4.27, 0.6, 29.3], [3.66, 4.86, 27.49], [4.27, 0.6, 25.67], [3.66, 4.86, 23.85], [4.27, 0.6, 22.04], [3.66, 4.86, 20.22], [1.83, 5.47, 32.93], [1.22, 3.64, 31.12], [1.83, 5.47, 29.3], [1.22, 3.64, 27.49], [1.83, 5.47, 25.67], [1.22, 3.64, 23.85], [1.83, 5.47, 22.04], [1.22, 3.64, 20.22]], "relaxed_positions_A": [[6.09, 1.42, 7.62], [0.0, 4.67, 7.61], [4.57, 6.09, 7.39], [1.51, 6.09, 7.39], [3.04, 4.66, 7.54], [3.04, 1.43, 7.54], [1.58, 6.09, 9.6], [4.51, 0.0, 9.6], [3.04, 1.51, 9.6], [3.04, 4.58, 9.6], [4.49, 3.05, 9.61], [1.6, 3.04, 9.61], [3.04, 4.5, 11.69], [3.04, 1.6, 11.68], [1.52, 3.04, 11.71], [4.57, 3.04, 11.71], [6.09, 1.59, 11.76], [0.0, 4.5, 11.75], [4.65, 3.05, 13.8], [1.45, 3.04, 13.8], [0.0, 4.57, 13.84], [-0.0, 1.52, 13.84], [1.45, 6.09, 13.88], [4.64, 0.0, 13.88], [0.0, 1.45, 15.93], [0.0, 4.64, 15.93], [4.56, 0.01, 15.98], [1.53, 6.08, 15.98], [3.06, 4.65, 16.02], [3.03, 1.44, 16.02], [1.57, 6.01, 18.1], [4.52, 0.08, 18.1], [3.02, 1.56, 18.09], [3.07, 4.53, 18.09], [4.52, 3.06, 18.15], [1.58, 3.03, 18.15], [5.48, 4.26, 32.97], [4.88, 2.43, 31.16], [5.48, 4.26, 29.34], [4.88, 2.43, 27.52], [5.48, 4.26, 25.71], [4.9, 2.42, 23.84], [5.32, 4.36, 22.07], [4.93, 2.39, 20.49], [0.61, 1.82, 32.97], [0.0, 6.08, 31.16], [0.61, 1.82, 29.34], [0.0, 6.08, 27.52], [0.61, 1.82, 25.71], [0.0, 6.08, 23.88], [0.78, 1.72, 22.07], [0.0, 6.08, 20.25], [3.05, 3.04, 32.97], [2.44, 1.21, 31.16], [3.05, 3.04, 29.34], [2.44, 1.21, 27.52], [3.05, 3.04, 25.71], [2.45, 1.24, 23.96], [3.05, 3.04, 22.1], [2.49, 1.27, 20.17], [4.27, 0.6, 32.97], [3.66, 4.87, 31.16], [4.27, 0.6, 29.34], [3.66, 4.87, 27.52], [4.27, 0.6, 25.71], [3.65, 4.84, 23.96], [4.17, 0.49, 22.08], [3.61, 4.81, 20.17], [1.83, 5.48, 32.97], [1.22, 3.65, 31.16], [1.83, 5.48, 29.34], [1.22, 3.65, 27.52], [1.83, 5.48, 25.71], [1.2, 3.66, 23.84], [1.93, 5.59, 22.08], [1.17, 3.69, 20.5]], "largest_force_eV_per_A": 0.042}, "run_times": ["structure search with the learned potential PET-MAD and D3 (76 atoms): 135 s on 16 vCPUs (AMD EPYC).", "r²SCAN+rVV10 relaxation of a slab in our DFT code, 5 runs (36 to 76 atoms): 58 to 4,001 s each on 16 vCPUs (AMD EPYC, Intel Xeon).", "r²SCAN+rVV10 single point of a slab in our DFT code, 5 runs (36 to 76 atoms): 36 to 2,506 s each on 16 vCPUs (AMD EPYC, Intel Xeon)."]}